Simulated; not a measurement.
{"formula": "Cu3SnSe2S2", "space_group": "C2", "property": "orbital make-up of the electronic states", "method": {"name": "r²SCAN, with Löwdin's projections of the states", "program": "our DFT code", "known_error": "In our tests on 61 crystals, our DFT code and VASP agreed within 0.05 eV on a centre and 1 point on a share nine times in ten, but another choice of orbitals often changes a share by 10 to 60% of itself, and typically moves a centre by 0.1 eV, or by 0.3 for an early metal's d and 0.7 for a metal's p."}, "notes": ["Our DFT code projects the states on free atoms' orbitals, made orthogonal by Löwdin's method, and our own script averages over energy, so counts and shares are approximate.", "A shell's centre is the mean energy of the middle 80% of its filled states, over all its element's atoms, and its marks are the means around their 10% and 90% points. Its count includes its share of the bonds, so a formally empty shell has one too.", "Energies are from the Fermi level, and states are counted down to −12 eV, or −17 for Sn 5s, Sn 5p, Se 4p and S 3p. A shell may have gaps between its marks, so its centre is a mean and needn't be a level. Weight in a distant band can pull a mark far out, and the centre too.", "Densities of states are of both spins, and are converged to about 5%, except beside narrow peaks and in dips. Those at the Fermi level are averaged over about 0.1 eV, so beside a steep edge they take in its tail.", "The rest of the states lies in shells that aren't named, such as most elements' outer s, or in no orbital, as between the atoms. Most metals' empty p shells aren't projected on, so their neighbours' counts and shares take in part of that weight.", "These states are calculated without spin–orbit coupling, which would split Se 4p and Sn 5p."], "values": {"filled_shells": {"Cu 3d": {"electrons_per_atom": 9.7, "centre_eV": -2.15, "lower_mark_eV": -3.9, "upper_mark_eV": -0.9}, "Sn 5s": {"electrons_per_atom": 1.3, "centre_eV": -8.37, "lower_mark_eV": -14.3, "upper_mark_eV": -3.8}, "Sn 5p": {"electrons_per_atom": 2.0, "centre_eV": null, "lower_mark_eV": null, "upper_mark_eV": -1.4}, "Se 4p": {"electrons_per_atom": 4.7, "centre_eV": -3.42, "lower_mark_eV": -5.7, "upper_mark_eV": -0.6}, "S 3p": {"electrons_per_atom": 4.8, "centre_eV": -3.99, "lower_mark_eV": -6.0, "upper_mark_eV": -0.8}}, "states_at_the_fermi_level_per_eV_per_atom": 0.48, "mean_states_per_eV_per_atom_in_ranges_from_the_fermi_level": {"−1.5 to 0 eV": 0.97, "−0.3 to 0 eV": 0.73, "0 to 0.3 eV": 0.33, "0 to 1.5 eV": 0.11}, "shares_at_the_fermi_level_percent": {"Cu 3d": 43, "Se 4p": 29, "S 3p": 22, "Sn 5p": 1, "the rest": 4}, "states_at_the_fermi_level_per_eV_per_atom_of_its_element": {"Cu 3d": 0.56, "Sn 5s": 0.013, "Sn 5p": 0.047, "Se 4p": 0.57, "S 3p": 0.42}}, "structure": {"cell": {"a": 12.319, "b": 5.474, "c": 5.483, "beta": 116.32}, "sites": [["Cu", "2a", 0, 0, 0], ["Cu", "4c", 0.2498, 0.0248, 0.7245], ["Sn", "2b", 0, 0.5315, 0.5], ["Se", "4c", 0.1338, 0.2566, 0.8998], ["S", "4c", 0.1303, 0.785, 0.3681]], "relaxed_in": "r²SCAN", "starting_structure": "a calculated one from the Open Quantum Materials Database"}, "ground_state": {"method": "r²SCAN", "program": "our DFT code", "energy_above_hull_meV_per_atom": 3, "magnetic_order": "none"}, "notes_on_the_results": {"notes": ["Part of Sn 5p lies far down, among the s bands, which pull its lower mark down to −13.7 eV, and can pull its centre too, which comes out at −5.80 eV, so neither is given as a value.", "Within 1.5 eV of the Fermi level the density of states, per eV and atom and averaged over about 0.1 eV, is highest (1.52) at −1.45 eV. It stays above half of that from −2.38 to −0.63 eV, which reaches beyond those 1.5 eV. Unaveraged, it is under 0.002, as in a gap or a very light band, from about +0.53 to +0.98 eV."]}, "run_times": {"this_property": ["Our DFT code, r²SCAN single point with density of states (8 atoms, 7×7×7 k-mesh, 14×14×14 k-mesh for the density of states): 77 s on 16 vCPUs (AMD EPYC)."]}}